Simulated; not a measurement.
{"formula": "MnPt2Cu", "space_group": "I4/mmm", "property": "altermagnetism and spin splitting", "method": {"name": "r²SCAN", "program": "dft", "known_error": "Its classing of a given order agreed with a second analysis for all 137 antiferromagnets in our tests, so it is as sure as the calculated order and structure."}, "notes": ["In the calculated order, spins are opposed in half of the Mn–Mn pairs at 3.93 Å and in half at 4.58 Å. The real crystal's pattern can be another.", "The values leave out spin–orbit coupling.", "The remaining notes are on the crystal's structure and ground state.", "A non-collinear magnetic order, of which none was calculated, may be lower.", "r²SCAN can give a metal moments that are too large, or that the real one lacks, and can choose the wrong order."], "structure": {"cell": {"a": 3.929, "c": 7.295}, "sites": [["Mn", "2a", 0, 0, 0], ["Pt", "4d", 0, 0.5, 0.25], ["Cu", "2b", 0, 0, 0.5]], "relaxed_in": "r²SCAN", "starting_structure": "a calculated one from the Alexandria database"}, "values": {"is_altermagnet": false, "largest_spin_moment_within_a_sphere_μB": 3.97}, "ground_state": {"method": "r²SCAN", "program": "dft", "energy_above_hull_meV_per_atom": 0, "magnetic_order": "antiferromagnetic"}, "notes_on_the_results": {"notes": ["It isn't an altermagnet, since a translation takes one spin's atoms to the other's, which makes the two spins' bands the same at every k-point. None of the orders that were searched is one."]}}